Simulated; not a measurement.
{"material": "amorphous Si₀.₆Hf₀.₄O₂ on monolayer WS₂", "family": "amorphous insulators on monolayer channels", "design": {"channel": "WS2", "host": "Si", "guest": "Hf", "share": 0.4, "nitrogen": 0}, "what": "one cell of amorphous Si₀.₆Hf₀.₄O₂", "formula": "Hf14O70Si21", "method": "Quenched from the melt with the learned potential PET-MAD, which also gave the vibrations, and relaxed with its cell in r²SCAN (our DFT code). The gap with vibrations is from one snapshot, so its difference from the gap at rest is noisy. A gap is at Γ. It passes over one filled level for every 20 anions, and up to as many empty ones that are spread over fewer than ten atoms. The optical permittivity is from r²SCAN in VASP.", "check_against_measurements": {"summary": "This method failed its check, against 20 barriers for holes by photoemission on MoS₂ and WS₂ of one or more layers. A change of insulator was 1.31 eV off (root mean square), where 0.5 was allowed and predicting no change gives 1.28. The values were 1.0 eV off, and the worst, one each of TiO₂ and ZnO, 2.5 eV. Three changes of channel on silica were 0.95 eV off, against 0.57. Six conduction edges by internal photoemission were from 0.4 eV too low to 1.4 eV too high. These figures are from before hydrogen was tethered to the anions in the melt. The channel's gap, which the barrier for electrons subtracts, is unchecked, as are the density, the permittivity and the bonds.", "properties": {}}, "caveats": ["By our own rule, a cell is partly crystallised if its cations' strongest Bragg peak is over half a perfect crystal's. Glassy ones have 0.15 to 0.4 of it, and some lie between.", "The hybrid's gaps of these glasses can miss those of real films by about 2 eV either way. Silica's is 9.9 eV against a measured 8.9 (Afanas'ev and Stesmans, 2000)."], "quench_ps": 14.1, "partly_crystallised": false, "density_g_cm3": 4.31, "optical_permittivity_zz": 2.585, "gap_ev": {"r2scan": 5.1, "hse06": 6.223, "dielectric_dependent_pbe0": 8.322, "dielectric_dependent_pbe0_with_vibrations": 7.976}, "cations": {"Hf": {"anions_around": 5.357, "median_bond_angstrom": 2.029}, "Si": {"anions_around": 4.0, "median_bond_angstrom": 1.621}}, "largest_force_left_ev_angstrom": 0.025, "structure_from_learned_potential": {"lattice_angstrom": [[11.705, 0.0, 0.0], [0.0, 11.705, 0.0], [0.0, 0.0, 11.705]], "sites_fractional": [["O", 0.1588, 0.5302, 0.2103], ["O", 0.3027, 0.3182, 0.793], ["O", 0.3122, 0.3478, 0.2433], ["O", 0.1838, 0.3515, 0.5959], ["O", 0.6471, 0.2516, 0.8499], ["O", 0.9095, 0.5916, 0.813], ["Hf", 0.2346, 0.2702, 0.4234], ["Si", 0.5199, 0.3391, 0.5017], ["Si", 0.8573, 0.5253, 0.3122], ["Hf", 0.3377, 0.7279, 0.7417], ["Hf", 0.0374, 0.6279, 0.7054], ["Hf", 0.3872, 0.5645, 0.5201], ["Si", 0.9692, 0.9406, 0.1742], ["O", 0.1736, 0.17, 0.3035], ["O", 0.4224, 0.2372, 0.9647], ["O", 0.7412, 0.4068, 0.9845], ["Si", 0.1918, 0.0732, 0.21], ["O", 0.3657, 0.1607, 0.4337], ["O", 0.52, 0.8942, 0.5968], ["Si", 0.5606, 0.9887, 0.6851], ["O", 0.2505, 0.9606, 0.2661], ["O", 0.325, 0.5135, 0.6751], ["Si", 0.9222, 0.8968, 0.6336], ["Hf", 0.4218, 0.2529, 0.1408], ["O", 0.3719, 0.5411, 0.1423], ["O", 0.6542, 0.0816, 0.6424], ["O", 0.6796, 0.5974, 0.8385], ["O", 0.6564, 0.8217, 0.3628], ["O", 0.9007, 0.4261, 0.3972], ["O", 0.9637, 0.6113, 0.2823], ["Si", 0.7569, 0.284, 0.9245], ["Si", 0.836, 0.0702, 0.0072], ["O", 0.933, 0.9097, 0.3029], ["Si", 0.7531, 0.9068, 0.8299], ["O", 0.4953, 0.1499, 0.2432], ["O", 0.9945, 0.8245, 0.1055], ["O", 0.0359, 0.1668, 0.7289], ["O", 0.573, 0.221, 0.4416], ["Hf", 0.7274, 0.1853, 0.5366], ["O", 0.7746, 0.0873, 0.4173], ["O", 0.2251, 0.0714, 0.6377], ["O", 0.7766, 0.193, 0.0273], ["O", 0.2437, 0.7764, 0.1372], ["Si", 0.5091, 0.5177, 0.1376], ["O", 0.7535, 0.5912, 0.3782], ["O", 0.3177, 0.8915, 0.7526], ["O", 0.8496, 0.9494, 0.7398], ["Hf", 0.092, 0.4572, 0.9534], ["O", 0.8009, 0.4739, 0.1962], ["O", 0.9832, 0.7777, 0.6615], ["Hf", 0.4936, 0.2996, 0.8049], ["O", 0.1235, 0.4635, 0.7788], ["O", 0.7497, 0.9924, 0.9363], ["Si", 0.5518, 0.5799, 0.8903], ["O", 0.3923, 0.382, 0.4747], ["O", 0.8598, 0.2797, 0.5761], ["O", 0.4473, 0.0703, 0.7259], ["O", 0.6228, 0.9135, 0.7844], ["O", 0.9526, 0.0898, 0.9317], ["O", 0.5671, 0.5593, 0.2553], ["Hf", 0.1082, 0.5715, 0.3825], ["O", 0.0156, 0.9916, 0.5937], ["O", 0.8577, 0.009, 0.1269], ["O", 0.3742, 0.7218, 0.5788], ["O", 0.5267, 0.381, 0.1287], ["O", 0.8213, 0.6115, 0.0165], ["Si", 0.2659, 0.4563, 0.1664], ["Si", 0.2598, 0.8197, 0.269], ["Si", 0.8017, 0.6459, 0.8828], ["Si", 0.8291, 0.4807, 0.062], ["O", 0.1479, 0.7437, 0.3201], ["O", 0.0872, 0.2686, 0.9167], ["Hf", 0.0959, 0.6962, 0.141], ["Si", 0.4834, 0.1209, 0.3779], ["O", 0.5084, 0.4533, 0.8529], ["Hf", 0.2513, 0.2136, 0.943], ["O", 0.1799, 0.6859, 0.7622], ["Hf", 0.5067, 0.8279, 0.4406], ["O", 0.8314, 0.8721, 0.5342], ["O", 0.4627, 0.6714, 0.8406], ["O", 0.258, 0.0784, 0.8539], ["Hf", 0.7877, 0.9222, 0.3853], ["O", 0.1094, 0.6144, 0.9943], ["O", 0.5391, 0.6396, 0.4593], ["Si", 0.9843, 0.1984, 0.852], ["O", 0.6065, 0.4352, 0.4493], ["O", 0.083, 0.194, 0.5091], ["O", 0.5421, 0.3177, 0.6358], ["O", 0.2675, 0.1411, 0.1057], ["O", 0.2715, 0.5745, 0.4122], ["O", 0.1178, 0.3958, 0.3901], ["Si", 0.2356, 0.4105, 0.7085], ["O", 0.9546, 0.4289, 0.04], ["O", 0.3763, 0.7956, 0.3366], ["O", 0.0732, 0.0309, 0.1545], ["Si", 0.6206, 0.5583, 0.3814], ["Si", 0.3117, 0.0258, 0.7382], ["Hf", 0.0001, 0.361, 0.5198], ["O", 0.0389, 0.5416, 0.5512], ["O", 0.5597, 0.586, 0.0294], ["O", 0.7936, 0.7823, 0.8714], ["O", 0.2297, 0.3923, 0.0426], ["O", 0.8723, 0.2799, 0.8436], ["O", 0.5227, 0.9957, 0.4], ["Si", 0.0905, 0.1045, 0.6166]]}, "structure_after_r2scan": {"lattice_angstrom": [[11.491, -0.249, 0.308], [-0.249, 11.854, 0.513], [0.308, 0.513, 11.941]], "sites_fractional": [["O", 0.1576, 0.5269, 0.2148], ["O", 0.2969, 0.3144, 0.8002], ["O", 0.3057, 0.3427, 0.2409], ["O", 0.1236, 0.3597, 0.657], ["O", 0.6442, 0.2689, 0.8458], ["O", 0.9273, 0.5893, 0.8206], ["Hf", 0.2274, 0.2593, 0.4008], ["Si", 0.515, 0.3393, 0.4934], ["Si", 0.863, 0.5345, 0.2998], ["Hf", 0.3674, 0.7574, 0.7155], ["Hf", 0.0535, 0.6327, 0.6968], ["Hf", 0.3794, 0.5573, 0.5057], ["Si", 0.9639, 0.9369, 0.1699], ["O", 0.146, 0.1613, 0.305], ["O", 0.4211, 0.2459, 0.9661], ["O", 0.739, 0.3784, 0.0073], ["Si", 0.1765, 0.0741, 0.214], ["O", 0.352, 0.1524, 0.4255], ["O", 0.4948, 0.8862, 0.62], ["Si", 0.5587, 0.9808, 0.6907], ["O", 0.2343, 0.9623, 0.2683], ["O", 0.3251, 0.489, 0.657], ["Si", 0.9342, 0.9006, 0.6418], ["Hf", 0.4216, 0.2548, 0.1373], ["O", 0.3738, 0.5476, 0.1466], ["O", 0.6549, 0.0684, 0.6241], ["O", 0.6919, 0.5804, 0.8263], ["O", 0.6604, 0.831, 0.3895], ["O", 0.9294, 0.4637, 0.3973], ["O", 0.9676, 0.6257, 0.2524], ["Si", 0.7485, 0.2739, 0.9294], ["Si", 0.8173, 0.0493, 0.0106], ["O", 0.9377, 0.8985, 0.3012], ["Si", 0.7548, 0.8915, 0.8352], ["O", 0.4977, 0.1566, 0.2451], ["O", 0.0015, 0.834, 0.0994], ["O", 0.0314, 0.1568, 0.7449], ["O", 0.5635, 0.2203, 0.4422], ["Hf", 0.7271, 0.1805, 0.513], ["O", 0.7788, 0.0942, 0.396], ["O", 0.2384, 0.0863, 0.6673], ["O", 0.7425, 0.1609, 0.0173], ["O", 0.2549, 0.7918, 0.1383], ["Si", 0.5111, 0.5257, 0.1234], ["O", 0.7553, 0.5988, 0.3551], ["O", 0.3063, 0.8925, 0.7776], ["O", 0.8591, 0.9438, 0.7478], ["Hf", 0.0983, 0.4707, 0.9673], ["O", 0.8078, 0.4593, 0.2057], ["O", 0.9833, 0.7769, 0.663], ["Hf", 0.491, 0.311, 0.7991], ["O", 0.1465, 0.4909, 0.8046], ["O", 0.747, 0.9591, 0.9455], ["Si", 0.5552, 0.5811, 0.8697], ["O", 0.387, 0.378, 0.4626], ["O", 0.8579, 0.2729, 0.5563], ["O", 0.4564, 0.0632, 0.7408], ["O", 0.6272, 0.9059, 0.7845], ["O", 0.9417, 0.0861, 0.944], ["O", 0.5831, 0.5643, 0.2265], ["Hf", 0.0963, 0.5728, 0.3766], ["O", 0.0406, 0.9935, 0.61], ["O", 0.8415, 0.992, 0.1337], ["O", 0.3942, 0.7153, 0.5581], ["O", 0.5204, 0.3905, 0.1209], ["O", 0.8127, 0.5873, 0.0138], ["Si", 0.2643, 0.458, 0.1675], ["Si", 0.2598, 0.8265, 0.267], ["Si", 0.8085, 0.6307, 0.8806], ["Si", 0.8269, 0.4596, 0.07], ["O", 0.1439, 0.7429, 0.316], ["O", 0.0869, 0.2679, 0.9206], ["Hf", 0.1013, 0.7075, 0.1367], ["Si", 0.4784, 0.1226, 0.3792], ["O", 0.4988, 0.4605, 0.8403], ["Hf", 0.2471, 0.2103, 0.9502], ["O", 0.2082, 0.6947, 0.7126], ["Hf", 0.4971, 0.8293, 0.4452], ["O", 0.8473, 0.8975, 0.5409], ["O", 0.4787, 0.6767, 0.8095], ["O", 0.2661, 0.0746, 0.88], ["Hf", 0.7984, 0.9293, 0.392], ["O", 0.1123, 0.6249, 0.0009], ["O", 0.5314, 0.6312, 0.4252], ["Si", 0.9832, 0.1981, 0.8627], ["O", 0.609, 0.4313, 0.4255], ["O", 0.1039, 0.202, 0.53], ["O", 0.5324, 0.3214, 0.6268], ["O", 0.2653, 0.1495, 0.1173], ["O", 0.2606, 0.5839, 0.4113], ["O", 0.1312, 0.3965, 0.413], ["Si", 0.2245, 0.4111, 0.7267], ["O", 0.9548, 0.4154, 0.0471], ["O", 0.3782, 0.8126, 0.3322], ["O", 0.0636, 0.0395, 0.1483], ["Si", 0.62, 0.5584, 0.3553], ["Si", 0.3154, 0.0263, 0.7649], ["Hf", 0.0082, 0.3669, 0.5375], ["O", 0.0408, 0.5507, 0.5545], ["O", 0.5533, 0.5922, 0.0046], ["O", 0.7895, 0.7647, 0.8722], ["O", 0.2321, 0.4021, 0.0489], ["O", 0.872, 0.2781, 0.8528], ["O", 0.5146, 0.9996, 0.4161], ["Si", 0.1038, 0.1096, 0.6397]]}, "run_times": ["r²SCAN and HSE06 on the channel in our DFT code, 2 runs (3 to 12 atoms): 22 to 28 s each on 16 vCPUs (AMD EPYC, Intel Xeon).", "melt, quench and vibrations of the glass with PET-MAD, 6 runs (105 atoms): 2,410 to 2,754 s each on 4 vCPUs (AMD EPYC).", "r²SCAN relaxation of the glass in our DFT code, 6 runs (105 atoms): 123 to 707 s each on 16 vCPUs (AMD EPYC, Intel Xeon).", "levels of the glass in our DFT code, once with HSE06 and twice with dielectric-dependent PBE0, 6 runs (105 atoms): 325 to 522 s each on 16 vCPUs (AMD EPYC).", "melt and quench of the film with PET-MAD, 16 runs (132 atoms): 745 to 2,670 s each on 4 vCPUs (AMD EPYC, Intel Xeon).", "relaxation of the sheet on the film with PET-MAD and D3, 16 runs (168 atoms): 366 to 956 s each on 4 vCPUs (AMD EPYC, Intel Xeon).", "r²SCAN+rVV10 relaxation of the stack in our DFT code, 16 runs (168 atoms): 78 to 329 s each on 16 vCPUs (AMD EPYC, Intel Xeon)."]}